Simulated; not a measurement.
{"formula": "La4BiTe2Se", "space_group": "P2/m", "property": "optical response and colour of a metal", "method": {"name": "r²SCAN+rVV10", "program": "dft", "known_error": "In our tests on 21 metals, its reflectance near 633 nm missed the measured one by 4 percentage points in the median, but by 19 to 28 in copper, TiN and AuAl₂, and in an earlier test by 38 in VN."}, "notes": ["The spectrum is that of independent particles, without local fields or spin–orbit coupling. The free electrons' damping isn't calculated, but taken as 0.1 eV. The transitions between bands are smeared by 0.1 eV, and their lifetimes, which would smooth peaks and dips, are left out.", "A reflectance is a flat surface's at normal incidence, and the colour is that of its mirror reflection in daylight. They and ε are means over polarisations. The film is free-standing and has that mean ε, and the sunlight is AM1.5G. The sphere is far smaller than the wavelength, and a value for a range is a mean over photon energy.", "r²SCAN+rVV10 misplaces the f levels of La, so the transitions from or to them are unreliable.", "The lowest plasmon is taken as the first energy at which ε₁ rises through zero with an ε₂ under 2, or under 5 if that zero is sharp. The strongest peak of energy loss can lie far higher. Over 8 eV ε₁ often grazes zero, so the plasmon can be many eV wide, and another zero could have counted. Its energy hasn't been tested against measurement."], "values": {"unscreened_plasma_energy_of_free_electrons_eV": 3.16, "least_unscreened_plasma_energy_over_polarisations_eV": 2.81, "polarisation_of_plasmon_and_onset": "in the direction in which the crystal conducts best", "lowest_plasmon_eV": 10.7, "interband_onset_eV": null, "reflectance_percent": {"450 nm": 27, "550 nm": 26, "633 nm": 22, "650 nm": 21}, "permittivity_at_633_nm": {"ε1": 4.8, "ε2": 4.2}, "interband_ε2": {"0.5 eV": 44, "0.75 eV": 16, "1 eV": 5.6, "1.25 eV": 3.2, "1.5 eV": 2.7, "2 eV": 4.2, "3 eV": 6.4, "5 eV": 8.8}, "colour_CIELAB": {"L*": 57, "a*": -2, "b*": -4, "C*": 4}, "sunlight_absorbed_by_an_opaque_piece_percent": 59, "daylight_through_a_10_nm_film_percent": 58, "width_of_hyperbolic_range_eV": 0.0, "absorption_of_a_small_sphere_in_water_um2_per_um3": {"400 to 700 nm": 13, "700 to 1350 nm": 19}, "mean_interband_ε2_from_800_to_2500_nm": 12}, "structure": {"cell": {"a": 7.866, "b": 4.519, "c": 7.87, "beta": 109.27}, "sites": [["La", "2m", 0.2685, 0, 0.767], ["La", "2n", 0.2604, 0.5, 0.2421], ["Bi", "1a", 0, 0, 0], ["Te", "1f", 0, 0.5, 0.5], ["Te", "1g", 0.5, 0, 0.5], ["Se", "1e", 0.5, 0.5, 0]], "relaxed_in": "r²SCAN+rVV10", "starting_structure": "a calculated one from the Alexandria database"}, "ground_state": {"method": "r²SCAN+rVV10", "program": "dft", "energy_above_hull_meV_per_atom": 22, "magnetic_order": "none"}, "notes_on_the_results": {"notes": ["The free electrons' plasma energy is 3.16 eV (3.4 at 16° from c, 3.2 along b and 2.8 at 35° from a). The plasmon is given for light polarised in the direction in which the crystal conducts best. That polarisation's ε₁ first rises through zero at 1.51 eV, but with an ε₂ of 2.7 that is too damped to count as a plasmon. With such a loss a zero counts only if its width is under a fifth of its energy, and this one's width is 0.35 eV. The lowest zero that is sharp, or has little loss, is the plasmon at 10.70 eV.", "Up to 8 eV, the mean ε₂ of the transitions between bands has a local peak of 9.2 at 5.4 eV. For light polarised in the direction in which the crystal conducts best, the ε₂ of the transitions between bands is already over 1 at 0.3 eV, the lowest energy that is looked at, so no onset is given. A clear window, in which it stays under 1 just above the plasmon, is looked for only where the plasmon lies under 5 eV.", "At 633 nm, depending on the polarisation, the reflectance runs from 21 to 23%, a contrast of 2 points.", "Between 0.5 and 5 eV, a small sphere of it in water absorbs with its most prominent peak at 1.32 eV, where its cross-section for each volume is 43 μm² per μm³ and ε is −3.1 + 2.7i for the polarisation that absorbs most. The sphere's plasmon needs ε₁ near −3.5 and a small ε₂.", "From 5.61 eV to 5.82 eV, ε₁ is negative for one polarisation and positive for another, and that is the widest of several such stretches. But to count as hyperbolic it has to be larger in size than ε₂ in both, and no such range is 0.05 eV wide. Within that stretch it comes nearest at 5.72 eV, where ε is −0.41 + 8.5i at 47° from a and 0.42 + 8.8i at 28° from c."]}, "run_times": {"this_property": ["r²SCAN+rVV10 single point with independent-particle optics (8 atoms, 240 k-points, 120-point k-mesh for the optics, 173 bands, k·p interpolation between the k-points): 50 s on 16 vCPUs (AMD EPYC)."]}}